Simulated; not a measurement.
{"formula": "CuP3O9", "space_group": "Cc", "property": "electronic permittivity and Born charges", "method": {"name": "HSE06 perturbation theory, with the ions held, on the structure from r²SCAN, in its magnetic order", "program": "dft", "known_error": "In our tests of HSE06 on 15 magnetic insulators, beside four in which it gave no value or didn't finish, the electronic permittivity was typically 6% from the measured one, and no crystal's mean error was much over 10%, except in two compounds of Eu, whose values were 20 and 51% too high."}, "notes": ["The indices and the reflectance, at normal incidence, hold well below the gap and above the vibrations, and the polarisability is by Clausius and Mossotti's relation. A single permittivity is a mean over directions, and the single index and the reflectance follow from the mean electronic permittivity. The principal indices are listed lowest first, and the birefringence is their spread.", "Tensors have x along a and y in the plane of a and b, and a Born tensor is that of the atom at its site's listed position, with a row for each direction of the field. An element's sites are numbered in the structure's order.", "The structure's stability wasn't tested in HSE06.", "The remaining notes are on the crystal's structure and ground state.", "r²SCAN can choose the wrong magnetic order, or give one to a crystal that really has none."], "caution": "Some of these results are doubtful; see the notes after them.", "structure": {"cell": {"a": 12.91, "b": 6.388, "c": 9.269, "beta": 126.81}, "sites": [["Cu", "4a", 0, 0.2398, 0], ["P", "4a", 0.1345, 0.1022, 0.8203], ["P", "4a", 0.2435, 0.4534, 0.7368], ["P", "4a", 0.3646, 0.086, 0.6791], ["O", "4a", 0.0211, 0.1115, 0.8257], ["O", "4a", 0.1211, 0.038, 0.1813], ["O", "4a", 0.1546, 0.4017, 0.0852], ["O", "4a", 0.1629, 0.3303, 0.7866], ["O", "4a", 0.2659, 0.0539, 0.01], ["O", "4a", 0.2802, 0.2855, 0.6477], ["O", "4a", 0.3584, 0.4602, 0.4103], ["O", "4a", 0.3975, 0.0235, 0.3444], ["O", "4a", 0.4754, 0.1461, 0.6769]], "relaxed_in": "r²SCAN", "starting_structure": "a calculated one from the Alexandria database"}, "values": {"electronic_permittivity": 3.74, "refractive_index": 1.93, "principal_refractive_indices": [1.866, 1.903, 2.03], "birefringence": 0.164, "reflectance_below_the_gap": 0.101, "electronic_polarisability_Å3_per_formula_unit": 17.4, "electronic_permittivity_tensor": [[3.92, 0, -0.3], [0, 3.62, 0], [-0.3, 0, 3.69]], "born_charges_e": [{"site": "Cu", "mean": 3.2, "tensor": [[3.17, 0.43, -0.2], [0.06, 3.11, -0.31], [0.02, -0.39, 3.32]]}, {"site": "P1", "mean": 4.68, "tensor": [[5.34, 1.02, 0.6], [-1.62, 4.4, 0.04], [-1.91, 0.4, 4.3]]}, {"site": "P2", "mean": 4.64, "tensor": [[4.22, -0.71, 1.61], [0.33, 5.19, 0.35], [0.21, -0.42, 4.52]]}, {"site": "P3", "mean": 4.63, "tensor": [[5.32, 0.07, 1.14], [1.06, 4.27, -0.68], [-1.76, 0.17, 4.3]]}, {"site": "O1", "mean": -1.73, "tensor": [[-3.07, 0.13, 0.29], [0.97, -1.01, -0.14], [1.29, -0.2, -1.11]]}, {"site": "O2", "mean": -1.9, "tensor": [[-1.38, 0.08, 0], [-0.77, -2.05, 1.36], [0.91, 1.36, -2.28]]}, {"site": "O3", "mean": -1.76, "tensor": [[-1.43, -1.01, -1.21], [-0.48, -1.93, -1.07], [-0.53, -0.87, -1.93]]}, {"site": "O4", "mean": -2.14, "tensor": [[-2.35, -1.47, 0.21], [-1.27, -2.89, 0.32], [0.43, 0.32, -1.17]]}, {"site": "O5", "mean": -2.05, "tensor": [[-1.65, 0.52, -1.22], [0.61, -1.48, 0.97], [-0.48, 0.83, -3.03]]}, {"site": "O6", "mean": -2.18, "tensor": [[-2.32, 1.62, 0.11], [1.33, -2.98, -0.2], [0.42, -0.22, -1.23]]}, {"site": "O7", "mean": -1.73, "tensor": [[-1.47, 0.61, -1.42], [0.58, -1.61, 1.09], [-0.59, 0.49, -2.12]]}, {"site": "O8", "mean": -1.88, "tensor": [[-1.3, 0.09, -0.05], [0.66, -1.84, -1.53], [0.75, -1.14, -2.49]]}, {"site": "O9", "mean": -1.78, "tensor": [[-3.08, -0.54, 0.15], [-1.0, -1.19, 0.14], [1.25, 0.29, -1.09]]}]}, "ground_state": {"method": "r²SCAN", "program": "dft", "energy_above_hull_meV_per_atom": 20, "magnetic_order": "ferromagnetic", "kind_of_order_is_decided_in_this_method": false}, "notes_on_the_results": {"notes": ["Where the gap without exact exchange is narrow or closed, as it is here, HSE06's electronic permittivity can be far off.", "The remaining notes are on the crystal's structure and ground state.", "The magnetic order is undecided, since the lowest states are too close to rank with confidence.", "The gap depends on the order: in r²SCAN and on the same k-points, another state, with opposed spins and no net moment, has a gap that is 0.15 eV wider.", "Without a U, the gap in r²SCAN of a compound with moments on an open d shell can be several times too narrow."]}, "run_times": {"this_property": ["HSE06 single point (26 atoms, 36 k-points, spin-polarised): 67 s on 16 vCPUs (AMD EPYC).", "HSE06 DFPT permittivity and Born charges with their ground state (26 atoms, 36 k-points, further k-points of its own for the field's response, spin-polarised): 20 min on 32 vCPUs (Intel Xeon).", "Together these used 11 vCPU-hours."]}}